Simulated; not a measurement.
{"formula": "La7Zn", "space_group": "Fm-3m", "property": "electric field gradients and quadrupole couplings", "method": {"name": "r²SCAN", "program": "dft", "known_error": "In our tests on 74 crystals, 83 quadrupole couplings of various elements lay typically 10% from the measured ones, and within 25% four times in five, though small ones can be far off."}, "notes": ["The gradients are for atoms at rest. Vzz is the tensor's principal value of largest size. A coupling is the size of eQVzz/h, for the isotope's tabulated quadrupole moment Q (Stone, IAEA, INDC(NDS)-0833, 2021). A site's number counts its element's sites in the structure's order."], "structure": {"cell": {"a": 10.183}, "sites": [["La", "4a", 0, 0, 0], ["La", "24d", 0, 0.25, 0.25], ["Zn", "4b", 0.5, 0.5, 0.5]], "relaxed_in": "r²SCAN", "starting_structure": "a calculated one from the Alexandria database"}, "values": {"sites": {"La1": {"Vzz_1e21_V_per_m2": 0.0}, "La2": {"Vzz_1e21_V_per_m2": -8.62, "asymmetry": 0.01, "Vzz_axis": "along ⟨110⟩ (towards a neighbouring Zn)", "isotope": "139La", "quadrupole_coupling_size_MHz": 42.9, "highest_NQR_line_MHz": 9.2}, "Zn": {"Vzz_1e21_V_per_m2": 0.0}}}, "ground_state": {"method": "r²SCAN", "program": "dft", "energy_above_hull_meV_per_atom": 75, "magnetic_order": "none"}, "run_times": {"this_property": ["r²SCAN single point with electric field gradients, 2 runs (8 atoms): 14 s (9×9×9 k-mesh) and 24 s (12×12×12 k-mesh) on 4 vCPUs (AMD EPYC)."]}}